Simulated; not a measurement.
{"formula": "VO(TeO3)", "space_group": "P2_1/c", "property": "orbital make-up of the electronic states", "method": {"name": "r²SCAN+U (U = 1 eV on V), with Löwdin's projections of the states", "program": "our DFT code", "known_error": "In our tests on eleven compounds of Cr to Ni, VASP's U, which acts on other orbitals than our DFT code's, gave the d states 1 to 9 points more of the valence edge, in one made the lowest empty state another band's, and moved the d states' centre up by up to 0.4 eV and the anion's p down by up to 0.6 in the five where those were compared, while another choice of orbitals often changes a share by 10 to 60% of itself."}, "notes": ["Our DFT code projects the states on free atoms' orbitals, made orthogonal by Löwdin's method, and our own script averages over energy, so counts and shares are approximate.", "A shell's centre is the mean energy of the middle 80% of its filled states, over all its element's atoms, and its marks are the means around their 10% and 90% points. Its count includes its share of the bonds, so a formally empty shell has one too.", "What a shell has below the lowest energy that is counted, as in the 2s bands of N, O and F, is left out, so its count can be short.", "Energies are from the valence-band top, and states are counted down to −12 eV, or −17 for Te 5s. A shell may have gaps between its marks, so its centre is a mean and needn't be a level. Weight in a distant band can pull a mark far out, and the centre too.", "The U lowers the filled states of the shell that it acts on and raises the empty ones, so these figures depend on its size.", "The shares of the highest filled and the lowest empty state are means over any states that are degenerate with them. Those within 0.3 eV can differ, since a flatter band nearby can outweigh that state.", "The rest of the states lies in shells that aren't named, such as most elements' outer s, or in no orbital, as between the atoms. Most metals' empty p shells aren't projected on, so their neighbours' counts and shares take in part of that weight.", "These states are calculated without spin–orbit coupling, which would split Te 5p.", "The remaining notes are on the crystal's structure and ground state.", "r²SCAN+U can choose the wrong magnetic order, or give one to a crystal that really has none.", "A U can give moments to a compound with one d electron that really has none, as it does the metal SrVO₃, and VO₂, whose ions really pair."], "caution": "The crystal's structure or ground state is in some doubt; see the notes after the results.", "values": {"filled_shells": {"V 3d": {"electrons_per_atom": 3.0, "centre_eV": -3.62, "lower_mark_eV": -6.4, "upper_mark_eV": -0.4}, "Te 5s": {"electrons_per_atom": 1.4, "centre_eV": -9.01, "lower_mark_eV": -11.4, "upper_mark_eV": -1.9}, "Te 5p": {"electrons_per_atom": 1.8, "centre_eV": -5.53, "lower_mark_eV": -7.1, "upper_mark_eV": -2.1}, "O 2p": {"electrons_per_atom": 4.9, "centre_eV": -4.06, "lower_mark_eV": -6.8, "upper_mark_eV": -2.2}}, "shares_within_0.3_eV_of_the_valence_band_top_percent": {"V 3d": 65, "O 2p": 26, "Te 5p": 6, "Te 5s": 1, "the rest": 2}, "shares_within_0.3_eV_of_the_conduction_band_bottom_percent": {"V 3d": 73, "O 2p": 18, "Te 5p": 5, "the rest": 4}, "shares_of_the_highest_filled_state_percent": {"V 3d": 59, "O 2p": 27, "Te 5p": 9, "Te 5s": 2, "the rest": 2}, "shares_of_the_lowest_empty_state_percent": {"V 3d": 71, "O 2p": 13, "Te 5p": 11, "the rest": 5}, "other_spins_edge_below_the_valence_band_top_eV": 1.24, "other_spins_edge_above_the_conduction_band_bottom_eV": 0.65, "top_and_bottom_have_opposite_spins": false}, "structure": {"cell": {"a": 5.114, "b": 4.944, "c": 12.675, "beta": 106}, "sites": [["V", "4e", 0.1182, 0.2237, 0.067], ["Te", "4e", 0.3223, 0.195, 0.3341], ["O", "4e", 0.0723, 0.0769, 0.2019], ["O", "4e", 0.126, 0.0491, 0.4304], ["O", "4e", 0.2391, 0.548, 0.5142], ["O", "4e", 0.4456, 0.1121, 0.6597]], "relaxed_in": "r²SCAN+U (U = 1 eV on V)", "starting_structure": "a calculated one from the Materials Project"}, "ground_state": {"method": "r²SCAN+U", "program": "our DFT code", "energy_above_hull_meV_per_atom": 0, "magnetic_order": "ferromagnetic"}, "notes_on_the_results": {"notes": ["The remaining notes are on the crystal's structure and ground state.", "Another structure of this formula, a measured one (COD 1530411) in space group P2_1/c too but with its atoms arranged differently, lies 10 meV per atom above the crystal.", "The gap depends on the magnetic order: on the k-points of the final runs in r²SCAN+U, an order with opposed spins at +1.2 meV per V has a gap about 0.4 eV wider than the given order's.", "The electrons with a U may settle in several states, and this is the lowest that a search found in this cell."]}, "run_times": {"this_property": ["Our DFT code, r²SCAN+U single point with density of states (24 atoms, 75 k-points, 605-point k-mesh for the density of states, spin-polarised): 92 s on 16 vCPUs (AMD EPYC)."]}}